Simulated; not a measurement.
{"formula": "Sc3BiSb2", "space_group": "Immm", "property": "optical response and colour of a metal", "method": {"name": "r²SCAN+rVV10", "program": "dft", "known_error": "In our tests on 21 metals, its reflectance near 633 nm missed the measured one by 4 percentage points in the median, but by 19 to 28 in copper, TiN and AuAl₂, and in an earlier test by 38 in VN."}, "notes": ["The spectrum is that of independent particles, without local fields or spin–orbit coupling. The free electrons' damping isn't calculated, but taken as 0.1 eV. The transitions between bands are smeared by 0.1 eV, and their lifetimes, which would smooth peaks and dips, are left out.", "A reflectance is a flat surface's at normal incidence, and the colour is that of its mirror reflection in daylight. They and ε are means over polarisations. The film is free-standing and has that mean ε, and the sunlight is AM1.5G. The sphere is far smaller than the wavelength, and a value for a range is a mean over photon energy.", "The lowest plasmon is taken as the first energy at which ε₁ rises through zero with an ε₂ under 2, or under 5 if that zero is sharp. The strongest peak of energy loss can lie far higher. Over 8 eV ε₁ often grazes zero, so the plasmon can be many eV wide, and another zero could have counted. Its energy hasn't been tested against measurement."], "values": {"unscreened_plasma_energy_of_free_electrons_eV": 2.66, "polarisation_of_plasmon_and_onset": "none, as they are those of the mean ε", "lowest_plasmon_eV": 15.58, "interband_onset_eV": null, "reflectance_percent": {"450 nm": 45, "550 nm": 45, "633 nm": 46, "650 nm": 46}, "permittivity_at_633_nm": {"ε1": 8.5, "ε2": 17}, "interband_ε2": {"0.5 eV": 5.3, "0.75 eV": 5.1, "1 eV": 14, "1.25 eV": 17, "1.5 eV": 18, "2 eV": 16, "3 eV": 15, "5 eV": 7.6}, "colour_CIELAB": {"L*": 73, "a*": 1, "b*": 0, "C*": 1}, "sunlight_absorbed_by_an_opaque_piece_percent": 55, "daylight_through_a_10_nm_film_percent": 27, "width_of_hyperbolic_range_eV": 0.0, "absorption_of_a_small_sphere_in_water_um2_per_um3": {"400 to 700 nm": 12, "700 to 1350 nm": 4.2}, "mean_interband_ε2_from_800_to_2500_nm": 12}, "structure": {"cell": {"a": 4.17, "b": 5.902, "c": 12.525}, "sites": [["Sc", "2a", 0, 0, 0], ["Sc", "4i", 0, 0, 0.3293], ["Bi", "2d", 0.5, 0, 0.5], ["Sb", "4j", 0.5, 0, 0.1654]], "relaxed_in": "r²SCAN+rVV10", "starting_structure": "a calculated one from the Alexandria database"}, "ground_state": {"method": "r²SCAN+rVV10", "program": "dft", "energy_above_hull_meV_per_atom": 6, "magnetic_order": "none"}, "notes_on_the_results": {"notes": ["The free electrons' plasma energy is 2.66 eV (2.7 along a, 2.7 along b and 2.6 along c). The mean ε₁ first rises through zero at 0.58 eV, but with an ε₂ of 7.0 that is too damped to count as a plasmon. The lowest zero that is sharp, or has little loss, is the plasmon at 15.58 eV.", "Up to 8 eV, the mean ε₂ of the transitions between bands has local peaks of 18 at 1.5 eV, 9.3 at 5.9 eV and 6.6 at 7.2 eV. It is already over 1 at 0.3 eV, the lowest energy that is looked at, so no onset is given. A clear window, in which it stays under 1 just above the plasmon, is looked for only where the plasmon lies under 5 eV.", "Between 0.5 and 5 eV, a small sphere of it in water absorbs with its most prominent peak at 0.56 eV, where its cross-section for each volume is 7.5 μm² per μm³ and ε is −1.5 + 7.3i for the polarisation that absorbs most. By 5 eV that cross-section has risen further, to 62. The sphere's plasmon needs ε₁ near −3.5 and a small ε₂."]}, "run_times": {"this_property": ["r²SCAN+rVV10 single point with independent-particle optics (6 atoms, 432 k-points, 99 bands, k·p interpolation between the k-points): 41 s on 4 vCPUs (AMD EPYC)."]}}